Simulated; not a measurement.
{"formula": "Cs3NaMn2Cl9", "space_group": "P-3m1", "property": "magnetic ground state among collinear orders", "method": {"name": "r²SCAN+U+rVV10 (U = 1.7 eV on Mn)", "program": "dft", "known_error": "On oxides and halides with a U in our tests, it told rightly whether a magnet has a net moment or is an antiferromagnet in 158 of 184, missed measured ordered moments by 0.3 μB on average, and gave an order to 10 of 11 that really have none. Its competing phases and elements may have used any of our builds. Put on one zero, their energies agreed within 0.13 meV per atom in nine of ten, but about one magnetic run in fifty ended in another state."}, "notes": ["The moments are spins alone, and a site's is that within a sphere whose radius is about 0.4 of its atom's shortest bond.", "The polarisation is averaged over about 0.1 eV."], "caution": "Some of these results are doubtful; see the notes after them.", "values": {"magnetic_order": "ferromagnetic", "kind_of_order_is_decided_in_this_method": false, "net_moment_μB_per_formula_unit": 9.0, "magnetisation_T": 0.26, "site_moments_μB": {"Mn": 4.19}, "spin_polarisation_at_fermi_level_percent": 100, "whole_band_gap_of_the_insulating_spin_eV": 4.38, "list_of_orders": [{"order": "parallel spins", "energy_meV_per_magnetic_atom": 0}, {"order": "spins opposed in none of the Mn–Mn pairs at 5.10 Å and all at 7.26 Å", "energy_meV_per_magnetic_atom": 3.1}, {"order": "spins opposed in 1/6 of the Mn–Mn pairs at 5.10 Å and 1/3 at 7.26 Å", "energy_meV_per_magnetic_atom": 30}, {"order": "spins opposed in 1/3 of the Mn–Mn pairs at 5.10 Å and 1/3 at 7.26 Å", "energy_meV_per_magnetic_atom": 62}, {"order": "spins opposed in all of the Mn–Mn pairs at 5.10 Å and none at 7.26 Å", "energy_meV_per_magnetic_atom": 198}]}, "structure": {"cell": {"a": 7.201, "c": 8.896}, "sites": [["Cs", "1a", 0, 0, 0], ["Cs", "2d", "1/3", "2/3", 0.3412], ["Na", "1b", 0, 0, 0.5], ["Mn", "2d", "1/3", "2/3", 0.8343], ["Cl", "3e", 0.5, 0, 0], ["Cl", "6i", 0.1734, 0.8266, 0.683]], "relaxed_in": "r²SCAN+U+rVV10 (U = 1.7 eV on Mn)", "starting_structure": "a calculated one from the Alexandria database"}, "ground_state": {"method": "r²SCAN+U+rVV10", "program": "dft", "energy_above_hull_meV_per_atom": 0}, "notes_on_the_results": {"notes": ["By their coarse meshes of k-points, the list's energies can be several meV off.", "The magnetic order is undecided, since the lowest states are too close to rank with confidence. One of them has opposed spins and no net moment, and the values are for another. The pairs that Cl bridges at over 140° are Mn–Cl–Mn at 5.10 Å (180°).", "This is the lowest state found from nine collinear starts. The list's distances and energies, per Mn, are from rougher runs with fewer k-points, on the structure relaxed from parallel spins. With the full k-points, and relaxed only where that promised a gain, the best other state lies 2.8 meV per Mn higher. The list leaves out further states, from +66 up.", "The Mn ions lie on a symmetry axis and, by a rough count from the net moment, may have their d level partly filled, and no run started from a Jahn–Teller distortion that alternates from ion to ion. So r²SCAN+U+rVV10 could have missed a gap that needs such a distortion, or an order of the orbitals or charges.", "The electrons with a U may settle in several states, and this is the lowest that a search found in this cell.", "The ground state's Fermi level lies about 0.2 eV below a gap of about 3.3 eV, with 1 hole between them for every 15 atoms. It is a half-metal, with its gap in the minority spin.", "The crystal comes out as a metal with its U, which suits insulators: a U favours moments, and an order of charges or orbitals that would open a gap can be missed."]}}